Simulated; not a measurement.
{"formula": "LuTaO4", "space_group": "P2/c", "property": "point defect", "of": {"defect": "W on Ta's site"}, "method": {"name": "r²SCAN supercell at one k-point, searched from several starting structures in PBEsol, relaxed in VASP, given its energies by single points in our DFT code, corrected for its size, and set against HSE06's band edges", "program": "VASP 6.6.1 for the supercells' structures, with our DFT code for their energies, our DFT code for the band edges and the permittivity, and pydefect 0.10.1 for the correction", "known_error": "Twenty donors' levels were 0.15 eV from measured ones on average, but the seven deeper than 0.1 eV were 0.4 off and the worst 1.4; formation energies were 0.5 eV off for Schottky and Frenkel pairs, nearly all in halides, and a like calculation of neutral oxygen vacancies was 0.8 eV off. All those tests but the oxygen vacancies' had VASP's energies for the supercells, and not our DFT code's. The cells weren't relaxed again in our DFT code, which would usually change the energies only slightly. A capture's relaxation and emission peak are more sensitive to that."}, "notes": ["Charges from +1 to −1 were calculated, in a supercell of 96 atoms whose images lie 10.9 Å apart. There, at one mean-value k-point, away from Γ, VASP relaxed nine defect structures with PBEsol, and then, with r²SCAN, the best at each charge that the defect held. A relaxation stops, often at its first step in the second functional, once it is predicted to gain under 4 meV more in the first or 8 meV in the second, and that gain is counted. One that runs out of steps may have up to 50 meV left. The size correction (after Kumagai and Oba) uses a static permittivity of 14 to 26 by axis.", "Where W has a partly filled d or f shell, its levels are less sure, since r²SCAN misplaces such a shell.", "Each charge's spin was chosen in PBEsol, at a k-point that splits degenerate levels, so a higher one may be the true one. Only the nearest neighbours are listed, so longer bonds may be left out. In such a compound of Ta, HSE06's gap may be too wide as well as too narrow, and the levels' depths err with it. The edges' error also passes into the formation energies of charged states, and of those with a shallow or localised carrier.", "The remaining notes are on the crystal's structure and ground state.", "In a wide-gap oxide of Ti, V, Nb, Ta, Mo or W, the gap in r²SCAN is typically 0 to 15% below the measured edge of absorption, by our tests.", "With spin–orbit coupling a gap in r²SCAN is usually too narrow, so it needn't be nearer the real one than the gap without."], "structure": {"cell": {"a": 5.054, "b": 5.426, "c": 5.232, "beta": 96.04}, "sites": [["Lu", "2e", 0, 0.231, 0.25], ["Ta", "2f", 0.5, 0.6968, 0.25], ["O", "4g", 0.2476, 0.0832, 0.595], ["O", "4g", 0.2669, 0.4328, -0.001]], "relaxed_in": "r²SCAN", "starting_structure": "a calculated one from the Materials Project"}, "values": {"host_band_gap_eV": 5.75, "stable_charges": [1, 0, -1], "transition_levels": [{"charges": "+1/0", "above_valence_band_eV": 3.96, "below_conduction_band_eV": 1.79}, {"charges": "0/-1", "above_valence_band_eV": 4.79, "below_conduction_band_eV": 0.96}], "formation_energy_with_fermi_level_at_valence_band_top_eV": {"+1": -3.49, "0": 0.47, "-1": 5.26}, "formation_energy_with_fermi_level_in_mid_gap_eV": -0.62, "growth_for_these_energies": {"favours_the_defect": "most", "chemical_potentials_from_elements_at_0_K_eV": {"W": 0.0, "Ta": -3.23}, "in_equilibrium_with": ["solid WO₂ from the Materials Project", "solid Lu₂WO₆ from the Materials Project"]}, "unpaired_electrons": {"+1": 0, "0": 1, "-1": 2}, "capture_of_a_carrier": {"charge_before": 0, "captures": "hole", "zero_phonon_line_eV": 3.96, "relaxation_energy_eV": 0.86, "mean_phonon_energy_meV": 82, "huang_rhys_factor": null, "classical_barrier_to_nonradiative_capture_eV": null, "emission_peak_if_radiative_eV": 3.1, "emission_width_at_300_K_eV": 0.65}}, "ground_state": {"method": "r²SCAN", "program": "our DFT code", "energy_above_hull_meV_per_atom": 0, "magnetic_order": "none"}, "notes_on_the_results": {"notes": ["Aligned by the mean electrostatic potential, HSE06's valence-band top lies 0.74 eV below r²SCAN's, and its conduction-band bottom 0.40 eV above r²SCAN's, whose gap is 4.61 eV with the supercell's settings. These values leave out spin–orbit coupling, which narrows the ground state's gap by 0.10 eV. Unless it is said below, a deep level stays put while those edges move, so its depth changes by that edge's shift.", "The formation energies and levels are from single points in our DFT code with r²SCAN, at the same k-point, on the structures that VASP relaxed: the perfect cell's and the defect's at charges of +1, 0 and −1. The elements' energies are our DFT code's too, as the chemical potentials are. The structures, the spins, the orbitals that decide which states count and the relaxation that follows a capture are VASP's. So are r²SCAN's own gap and band edges above, and the energy by which the perfect crystal traps a carrier, which therefore compares only roughly with the energies here.", "At a charge of +1, it has 6 O at 1.80 to 2.14 Å, where Ta had 6 O at 1.87 to 2.20 Å. At a charge of 0, with one unpaired electron and 84% of the atoms' spin on one W, it has 6 O at 1.86 to 2.19 Å, where Ta had 6 O at 1.87 to 2.20 Å. At a charge of −1, with two unpaired electrons and 85% of the atoms' spin on one W, it has 6 O at 1.95 to 2.23 Å, where Ta had 6 O at 1.87 to 2.20 Å.", "At a charge of 0 the defect can capture a hole from the valence-band top, which frees 3.96 eV. The atoms then move, by 1.9 amu^½ Å in mass-weighted distance, and give 0.86 eV to phonons, so the emission peaks at 3.10 eV. Of that relaxation, 0.32 eV is the correction for the cell's size, mostly for the ions' polarisation beyond it. The motion and its forces are only those within the cell. By the forces that set off that motion, the phonons' mean energy is 82 meV. That makes the band 0.63 eV wide at half its height in the cold, and 0.65 eV at 300 K. The classical barrier to capture and the Huang–Rhys factor are too sensitive to the small forces that were left on the initial structure to be given. Any error in HSE06's gap passes into these energies. Stiff modes rule the phonons' mean energy, so a Huang–Rhys factor made from it would be a lower bound. The hole is taken from its band's edge, though by this method it first traps itself in this crystal, by 0.47 eV, which would lower the zero-phonon line by as much. In our tests in GaN, this method's emission peaks were 0.15 to 0.9 eV too low.", "O₂ is taken as no richer than at 1000 K and 1 bar, and all else is at 0 K. With the Fermi level less than 3.49 eV above the valence-band top, or less than 0.49 eV below the conduction-band bottom, its energy is below zero, so it would form until it had pushed the Fermi level back."]}, "run_times": {"this_property": ["Our DFT code, r²SCAN single point, 5 runs: from 11 s (12 atoms, 72 k-points) to 3.9 min (96 atoms, 1 k-point, spin-polarised, charged cell) on 4 vCPUs (Intel Xeon), summing to 9.6 min.", "Our DFT code, HSE06 single point with band energies (12 atoms, 40 k-points, bands at 5 k-points): 46 s on 16 vCPUs (AMD EPYC).", "Our DFT code, r²SCAN single point with band energies (12 atoms, 126 k-points, bands at 4 k-points): 14 s on 4 vCPUs (Intel Xeon Platinum 8259CL).", "Our DFT code, r²SCAN DFPT Γ-point phonons, permittivity and Born charges with their ground state (12 atoms, 72 k-points, further k-points of its own for the field's response): 4 s on one H100 GPU.", "pydefect, finite-size charge corrections, 11 runs: 2 to 4 s each on 4 vCPUs, summing to 31 s.", "Its runs, timed or not, include those on the perfect crystal, and any on an element, but not those behind its hull of competing phases."]}}